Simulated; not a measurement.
{"formula": "V2Si", "space_group": "Pnma", "property": "electric field gradients and quadrupole couplings", "method": {"name": "r²SCAN", "program": "dft", "known_error": "In our tests on 74 crystals, 83 quadrupole couplings of various elements lay typically 10% from the measured ones, and within 25% four times in five, though small ones can be far off."}, "notes": ["The gradients are for atoms at rest. Vzz is the tensor's principal value of largest size. A coupling is the size of eQVzz/h, for the isotope's tabulated quadrupole moment Q (Stone, IAEA, INDC(NDS)-0833, 2021). A site's number counts its element's sites in the structure's order."], "caution": "Some of these results are doubtful; see the notes after them.", "structure": {"cell": {"a": 5.042, "b": 4.027, "c": 7.625}, "sites": [["V", "4c", 0.1257, 0.25, 0.2081], ["V", "4c", 0.141, 0.25, 0.5429], ["Si", "4c", 0.1621, 0.25, 0.8713]], "relaxed_in": "r²SCAN", "starting_structure": "a calculated one from the Open Quantum Materials Database"}, "values": {"sites": {"V1": {"Vzz_1e21_V_per_m2": -2.68, "asymmetry": 0.54, "Vzz_axis": "at 62° to its shortest bond (to V)", "isotope": "51V", "quadrupole_coupling_size_MHz": 3.37, "highest_NQR_line_MHz": 0.7}, "V2": {"Vzz_1e21_V_per_m2": 3.91, "asymmetry": 0.02, "Vzz_axis": "at 15° to its shortest bond (to Si)", "isotope": "51V", "quadrupole_coupling_size_MHz": 4.91, "highest_NQR_line_MHz": 1.05}, "Si": {"Vzz_1e21_V_per_m2": 2.41, "asymmetry": 0.06}}}, "ground_state": {"method": "r²SCAN", "program": "dft", "energy_above_hull_meV_per_atom": 98, "magnetic_order": "none"}, "notes_on_the_results": {"notes": ["By Löwdin's projections, V1's d orbitals hold 4.06 electrons, and dxy + dx²−y² − (dxz + dyz)/2 − dz² is −0.05, with z along the axis of Vzz; V2's d orbitals hold 4.07 electrons, and dxy + dx²−y² − (dxz + dyz)/2 − dz² is +0.16, with z along the axis of Vzz. These counts move charge from anions to cations, so they compare only between sites with like neighbours, and to about 0.03 electron. A positive imbalance makes Vzz more positive, but uneven p orbitals, which aren't counted, often outweigh it.", "At Si, a coarser mesh of k-points may change the gradient by up to a quarter, or by 0.04 × 10²¹ V/m² where it is small."]}, "run_times": {"this_property": ["r²SCAN single point with electric field gradients, 2 runs (12 atoms): 9 s (600 k-points) and 12 s (1,188 k-points) on 16 vCPUs (AMD EPYC).", "r²SCAN single point (12 atoms, 600 k-points): 10 s on 16 vCPUs (AMD EPYC).", "Together these used 8.3 vCPU-minutes."]}}